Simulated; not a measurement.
{"formula": "SrVHO2", "space_group": "P4/mmm", "property": "shifts of the vibrations at Γ with pressure", "method": {"name": "harmonic modes at Γ, from force constants by displacements in r²SCAN, in cells with 1% less and more volume, with the shape and atoms relaxed, in the same magnetic order", "program": "The DFT code, with our own scripts for the modes and their slopes", "known_error": "We haven't tested a magnet's slopes against measurement, but in 14 insulators without moments, half of 62 measured slopes, all under 10 cm⁻¹ per GPa, were met within 0.4."}, "notes": ["A Grüneisen parameter is −d ln ν/d ln V, and a slope is that times the frequency over the bulk modulus, both at zero pressure and 0 K.", "In our tests, two codes' Grüneisen parameters differed by up to 0.15 for lines above 170 cm⁻¹, and mostly by up to 0.4 for those from 90 to 150, and none under 90 was compared. For a line near 90 cm⁻¹ that pressure softens fast, they were −5.9 and −4.4.", "Polar modes are taken at their transverse frequencies.", "The remaining notes are on the crystal's structure and ground state.", "r²SCAN can choose the wrong magnetic order, or give one to a crystal that really has none."], "caution": "The crystal's structure or ground state is in some doubt; see the notes after the results.", "structure": {"cell": {"a": 3.929, "c": 3.661}, "sites": [["Sr", "1a", 0, 0, 0], ["V", "1d", 0.5, 0.5, 0.5], ["O", "2e", 0, 0.5, 0.5], ["H", "1c", 0.5, 0.5, 0]], "relaxed_in": "r²SCAN", "starting_structure": "a calculated one from the Open Quantum Materials Database"}, "values": {"highest_mode_slope_cm-1_per_GPa": 26.2, "highest_mode_gruneisen_parameter": 2.47, "least_gruneisen_parameter_of_modes_from_50_cm-1": -0.08, "modes": [{"frequency_cm-1": 166, "symmetry": "A2u", "allowed_in": "infrared", "gruneisen_parameter": 3.1, "slope_cm-1_per_GPa": 3.9, "kinetic_energy_and_motion": "Sr 49%, V 32%, O 19%"}, {"frequency_cm-1": 169, "symmetry": "Eu", "allowed_in": "infrared", "gruneisen_parameter": 2.4, "slope_cm-1_per_GPa": 3.0, "kinetic_energy_and_motion": "Sr 49%, V 29%, O 21%"}, {"frequency_cm-1": 279, "symmetry": "Eu", "allowed_in": "infrared", "gruneisen_parameter": 1.89, "slope_cm-1_per_GPa": 3.9, "kinetic_energy_and_motion": "O 66%, V 33%"}, {"frequency_cm-1": 286, "symmetry": "B2u", "allowed_in": "neither Raman nor infrared", "gruneisen_parameter": 1.44, "slope_cm-1_per_GPa": 3.1, "kinetic_energy_and_motion": "O 100%"}, {"frequency_cm-1": 349, "symmetry": "A2u", "allowed_in": "infrared", "gruneisen_parameter": 1.12, "slope_cm-1_per_GPa": 2.9, "kinetic_energy_and_motion": "O 62%, V 38%"}, {"frequency_cm-1": 536, "symmetry": "Eu", "allowed_in": "infrared", "gruneisen_parameter": 1.86, "slope_cm-1_per_GPa": 7.4, "kinetic_energy_and_motion": "O 92%"}, {"frequency_cm-1": 817, "symmetry": "Eu", "allowed_in": "infrared", "gruneisen_parameter": -0.08, "slope_cm-1_per_GPa": -0.5, "kinetic_energy_and_motion": "H 97%"}, {"frequency_cm-1": 1426, "symmetry": "A2u", "allowed_in": "infrared", "gruneisen_parameter": 2.47, "slope_cm-1_per_GPa": 26.2, "kinetic_energy_and_motion": "H 99%; stretches V–H"}], "bulk_modulus_GPa": 135, "percent_change_of_axes_for_1_percent_of_volume": {"a": 0.25, "c": 0.5}}, "ground_state": {"method": "r²SCAN", "program": "dft", "energy_above_hull_meV_per_atom": 0, "magnetic_order": "antiferromagnetic"}, "notes_on_the_results": {"notes": ["A separate calculation of its harmonic spectrum, by frozen waves, found no imaginary mode at its own wavevectors.", "The remaining notes are on the crystal's structure and ground state.", "Without a U, the gap in r²SCAN of a compound with moments on an open d shell can be several times too narrow."]}, "run_times": {"this_property": ["r²SCAN relaxation in a fixed cell, 5 runs (10 atoms, 7×7×7 k-mesh, spin-polarised, 1 step): 6 to 9 s each on 16 vCPUs (AMD EPYC), summing to 34 s.", "r²SCAN finite-difference Γ-point phonons with their ground state, 3 runs (10 atoms, 7×7×7 k-mesh, spin-polarised): 35 s to 1.9 min each on 16 vCPUs, summing to 3.0 min.", "Together these used 58 vCPU-minutes."]}}